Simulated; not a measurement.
{"formula": "TaW3", "space_group": "Fm-3m", "property": "dilute substitutional solute", "of": {"solute": "Pd"}, "method": {"name": "r²SCAN supercell, relaxed in a fixed cell and corrected for its strain", "program": "dft", "known_error": "In pure non-magnetic metals, plain r²SCAN missed 22 measured heats of solution by 0.13 eV on average and up to 0.5, 32 changes of volume by 0.6 Å³ and up to 3.8, with transition metals' the worst, and 18 bindings with a vacancy by 0.07 eV and up to 0.2, and all three heats at saturation were 0.3 to 0.7 eV too high; no compound was checked."}, "notes": ["One atom of Pd took the place of one of W or Ta in a supercell of 64 atoms that repeats every 11.1 Å, and the atoms were relaxed in the fixed cell. Each of three unlike sites was calculated.", "No site between the atoms was calculated. Each relaxation kept its starting symmetry, so a lower form with less would have been missed. Zero-point motion and the entropy of vibrations are left out.", "An element's sites are numbered in the order in which the structure lists them.", "The values leave out spin–orbit coupling."], "structure": {"cell": {"a": 6.39}, "sites": [["Ta", "4a", 0, 0, 0], ["W", "4b", 0.5, 0.5, 0.5], ["W", "8c", 0.25, 0.25, 0.25]], "relaxed_in": "r²SCAN", "starting_structure": "an ordered model of a disordered alloy, made by putting other elements into a structure from the Materials Project or the Crystallography Open Database and relaxing it with the learned potential PET-OMat"}, "values": {"replaces": "W", "site": ["W", "8c", 0.25, 0.25, 0.25], "heat_of_solution_from_its_element_eV": 1.03, "chemical_potential_of_the_replaced_atom_for_that_heat_from_its_element_eV": -0.03, "heat_of_solution_at_saturation_eV": 1.57, "change_of_volume_Å3_per_solute_atom": -0.1, "strongest_binding_with_a_neighbouring_vacancy_that_is_not_rare_at_that_chemical_potential_eV": 0.42, "that_vacancy_is_of": "W"}, "ground_state": {"method": "r²SCAN", "program": "dft", "energy_above_hull_meV_per_atom": 6, "magnetic_order": "none"}, "notes_on_the_results": {"notes": ["Its heat of solution on W2 is 1.03 eV, counted from fcc Pd (space group Fm-3m, ferromagnetic in r²SCAN, unlike the real metal; the moments lower it by about 10 meV per atom). That is for the growth of the host that favours the solute most, with a chemical potential, counted from the element at 0 K, of −0.03 eV for W, in equilibrium with solid TaW₂ from OQMD. It would be 1.66 eV on Ta and 1.82 eV on W1, in the growth that favours each. At saturation the heat on W2 is 1.57 eV, with chemical potentials, counted from the elements at 0 K, of −0.54 eV for Pd and −0.03 eV for W, in equilibrium with solid TaPd₃ from the Materials Project. The higher that is, the less dissolves.", "Relaxing moves the nearest atoms: 4 Ta by under 0.01 Å on average; 10 W by 0.01 Å outwards on average. By the cell's stress and the host's bulk modulus, each atom of Pd would hardly change the crystal's volume, by −0.1 Å³. The Pd has next to no moment.", "Its binding energy with a vacancy of W2 at 3.19 Å is 0.42 eV, so they attract. There the Pd, which is on W2, hardly moves towards the empty site or away. With other neighbours it is 0.96 eV for W1 at 2.77 Å and 0.64 eV for Ta at 2.77 Å. Each is counted from the solute and the vacancy in cells of their own, with every cell corrected for its strain. A lone vacancy takes 3.85 eV on W2, 4.28 eV on Ta and 5.54 eV on W1, in the growth for which the heat of solution is given. A kind that takes over 0.3 eV more than the cheapest is rare, and its binding doesn't count."]}, "run_times": {"this_property": ["Choice of a supercell: 3 s on 16 vCPUs (AMD EPYC).", "r²SCAN single point, 3 runs (4 atoms, 3,456 k-points): 6 to 10 s each on 4 vCPUs (AMD EPYC), summing to 26 s.", "r²SCAN single point, 21 runs: from 26 s (63 atoms, 3×3×3 k-mesh, spin-polarised) to 5.2 min (63 atoms, 6×6×6 k-mesh) on 16 vCPUs (AMD EPYC), summing to 35 min.", "r²SCAN relaxation in a fixed cell, 18 runs (3×3×3 k-mesh): from 25 s (64 atoms, 5 steps) to 1.8 min (63 atoms, 6 steps) on 16 vCPUs (AMD EPYC), summing to 15 min.", "Together these used 13 vCPU-hours.", "Its runs, timed or not, include those on the perfect crystal, but not any shared ones behind its elements' energies and its competing phases."]}}